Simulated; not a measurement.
{"formula": "Ca2CuP2", "space_group": "C2/m", "property": "relaxed structure and formation energy", "method": {"name": "r²SCAN", "program": "dft", "known_error": "On compounds other than oxides and halides in our tests, it missed measured formation enthalpies by 0.06 eV per atom and volumes by 1.6% on average. Its competing phases and elements may have used any of our builds. Put on one zero, their energies agreed within 0.13 meV per atom in nine of ten, but about one magnetic run in fifty ended in another state."}, "notes": ["A learned potential took the relaxation's first steps, and DFT finished it. No distortion of lower symmetry was looked for, except any that an order of spins or orbitals brings, so the crystal may be unstable against one.", "The hull is built from a list of measured and predicted phases of these elements, in the same method. Most of those were relaxed by a learned potential and then loosely by DFT, which in a few left the potential's cell as it was.", "In our tests the cohesive energies of 22 transition metals missed by 0.4 eV per atom on average, and a compound carries its elements' errors in proportion.", "The states at the Fermi level are averaged over about 0.1 eV.", "A label such as Ca1 counts that element's sites, in the structure's order.", "The formation energy is relative to fcc Ca, fcc Cu and black P (measured enthalpies usually start from red P or else from white P, which lies higher).", "Our list of phases has no other structure of this formula, so none was compared."], "values": {"formation_energy_eV_per_atom": -1.036, "energy_above_hull_meV_per_atom": 75, "cohesive_energy_eV_per_atom": 4.0, "band_gap_eV": 0.0, "states_at_fermi_level_per_eV_per_atom": 0.07, "unenhanced_sommerfeld_coefficient_mJ_per_K2_per_mol_of_atoms": 0.17, "density_g_per_cm3": 3.39, "volume_Å3_per_atom": 20.16, "magnetic_order": "none", "dimensions_of_bonding": 3, "is_polar": false, "nearest_neighbours_Å": {"P–P": 2.25, "Cu–P": 2.27, "Ca–P": 2.91}, "neighbours": {"Ca1": "6 P at 2.91 to 3.22 Å, 1 Ca at 3.10 Å and 2 Cu at 3.12 Å [CaP₆ trigonal prism]", "Ca2": "7 P at 2.91 to 3.15 Å and 4 Cu (1 at 3.04 and 3 at 3.07 Å)", "Cu": "3 P (2 at 2.27 and 1 at 2.28 Å) [CuP₃ trigonal plane]", "P1": "1 P at 2.25 Å, 2 Cu at 2.27 Å and 6 Ca at 3.02 to 3.15 Å", "P2": "1 Cu at 2.28 Å and 7 Ca (3 at 2.91, 2 at 2.99 and 2 at 3.22 Å)"}, "shortest_distances_of_other_pairs_Å": {"Cu–Cu": 4.0}, "lowest_mixture_of_other_formulas": [{"formula": "CaCuP", "space_group": "P6_3/mmc", "share_of_atoms": 0.6, "formation_energy_eV_per_atom": -0.997, "structure_is_from": "the Materials Project"}, {"formula": "CaP", "space_group": "P-62m", "share_of_atoms": 0.4, "formation_energy_eV_per_atom": -1.283, "structure_is_from": "the Materials Project"}], "energy_above_that_mixture_meV_per_atom": 75}, "structure": {"cell": {"a": 10.676, "b": 3.998, "c": 10.08, "beta": 110.46}, "sites": [["Ca", "4i", 0.0903, 0, 0.4086], ["Ca", "4i", 0.3014, 0, 0.8518], ["Cu", "4i", 0.4245, 0, 0.1761], ["P", "4i", 0.0436, 0, 0.913], ["P", "4i", 0.3417, 0, 0.3561]], "relaxed_in": "r²SCAN", "before_relaxation": {"source": "a calculated one from the Alexandria database", "space_group": "C2/m", "cell": {"a": 10.742, "b": 4.017, "c": 10.115, "beta": 110.59}, "sites": [["Ca", "4i", 0.0915, 0, 0.4088], ["Ca", "4i", 0.3009, 0, 0.8517], ["Cu", "4i", 0.4248, 0, 0.1772], ["P", "4i", 0.0432, 0, 0.9133], ["P", "4i", 0.3419, 0, 0.3574]]}}, "notes_on_the_results": {"notes": ["Through its 6 P, Ca1 shares faces with 2 Ca, edges with 9 Ca and 2 Cu, and corners with 10 Ca (Ca–P–Ca 137 to 162°) and 3 Cu. Through its 7 P, Ca2 shares faces with 4 Ca, edges with 7 Ca and 4 Cu, and corners with 10 Ca and 4 Cu. Through its 3 P, Cu shares edges with 6 Ca, and corners with 7 Ca and 2 Cu (Cu–P–Cu 124°).", "No moments survive from a start with parallel spins.", "It has no gap, as the valence and conduction bands overlap, by at least 0.23 eV."]}, "run_times": {"relaxation_and_ground_state": ["The learned potential PET-MAD, first guess at the structure, which DFT may not use (10 atoms): 14 s on 4 vCPUs (AMD EPYC).", "r²SCAN single point, 2 runs (10 atoms): 13 s (48 k-points, spin-polarised) and 15 s (180 k-points, light settings) on 4 vCPUs (AMD EPYC).", "r²SCAN single point, 2 runs (10 atoms): 9 s (540 k-points) and 11 s (180 k-points, spin-polarised, light settings) on 16 vCPUs (AMD EPYC).", "r²SCAN relaxation (10 atoms, 200 k-points, 5 steps): 10 s on 16 vCPUs (AMD EPYC).", "r²SCAN single point with band energies, 2 runs (10 atoms, 240 k-points): 16 s (bands at 315 k-points) and 25 s (bands at 1,051 k-points) on 16 vCPUs (AMD EPYC).", "r²SCAN single point with band energies (10 atoms, 240 k-points, bands at 20 k-points): 24 s on 4 vCPUs (AMD EPYC).", "Together these used 23 vCPU-minutes."]}}